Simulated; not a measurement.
{"formula": "Cs6Ho21Te34Cl", "space_group": "C2/m", "property": "electric field gradients and quadrupole couplings", "method": {"name": "r²SCAN+rVV10", "program": "our DFT code", "known_error": "In our tests on 74 crystals, 83 quadrupole couplings of various elements lay typically 10% from the measured ones, and within 25% four times in five, though small ones can be far off."}, "notes": ["The gradients are for atoms at rest. Vzz is the tensor's principal value of largest size. A coupling is the size of eQVzz/h, for the isotope's tabulated quadrupole moment Q (Stone, IAEA, INDC(NDS)-0833, 2021). A site's number counts its element's sites in the structure's order.", "Spin–orbit coupling is left out, which can move the gradients at and beside Te. In our tests it moved some heavy elements' by next to nothing, and Bi's in Bi₂Se₃ by over half.", "Any hyperfine field from the 4f moments of Ho is left out.", "The remaining notes are on the crystal's structure and ground state.", "Ho is calculated as trivalent, with its 4f electrons held in the core, so their moment and levels are left out. Its PAW file is pslibrary's, regenerated with an added f projector that was set by agreement with VASP.", "The ground state leaves out spin–orbit coupling, which may narrow its gap.", "Without spin–orbit coupling, a narrow gap in r²SCAN+rVV10 of a compound of Sb, Te, Hg or Tl can be too wide as well as too narrow."], "caution": "Some of these results are doubtful; see the notes after them.", "values": {"sites": {"Cs1": {"Vzz_1e21_V_per_m2": -2.93, "asymmetry": 0.05, "isotope": "133Cs", "quadrupole_coupling_size_MHz": 0.243, "highest_NQR_line_MHz": 0.052}, "Cs2": {"Vzz_1e21_V_per_m2": -2.82, "asymmetry": 0.37, "isotope": "133Cs", "quadrupole_coupling_size_MHz": 0.234, "highest_NQR_line_MHz": 0.049}, "Ho1": {"Vzz_1e21_V_per_m2": null}, "Ho2": {"Vzz_1e21_V_per_m2": null}, "Ho3": {"Vzz_1e21_V_per_m2": null}, "Ho4": {"Vzz_1e21_V_per_m2": null}, "Ho5": {"Vzz_1e21_V_per_m2": null}, "Ho6": {"Vzz_1e21_V_per_m2": null}, "Ho7": {"Vzz_1e21_V_per_m2": null}, "Ho8": {"Vzz_1e21_V_per_m2": null}, "Te1": {"Vzz_1e21_V_per_m2": -5.53, "asymmetry": 0.56}, "Te2": {"Vzz_1e21_V_per_m2": -4.89, "asymmetry": 0.77}, "Te3": {"Vzz_1e21_V_per_m2": 3.36, "asymmetry": 0.48}, "Te4": {"Vzz_1e21_V_per_m2": 5.1, "asymmetry": 0.76}, "Te5": {"Vzz_1e21_V_per_m2": 3.94, "asymmetry": 0.96}, "Te6": {"Vzz_1e21_V_per_m2": 5.16, "asymmetry": 0.61}, "Te7": {"Vzz_1e21_V_per_m2": 3.7, "asymmetry": 0.36}, "Te8": {"Vzz_1e21_V_per_m2": -3.48, "asymmetry": 0.76}, "Te9": {"Vzz_1e21_V_per_m2": -5.52, "asymmetry": 0.36}, "Te10": {"Vzz_1e21_V_per_m2": 3.37, "asymmetry": 0.85}, "Cl": {"Vzz_1e21_V_per_m2": -0.058, "asymmetry": 0.12, "Vzz_axis": "along a", "isotope": "35Cl", "quadrupole_coupling_size_MHz": 0.114, "highest_NQR_line_MHz": 0.057}}}, "structure": {"cell": {"a": 18.751, "b": 21.466, "c": 14.265, "beta": 128.63}, "sites": [["Cs", "4i", 0.2821, 0, 0.4264], ["Cs", "8j", 0.0755, 0.3827, 0.721], ["Ho", "2a", 0, 0, 0], ["Ho", "4g", 0, 0.1996, 0], ["Ho", "4g", 0, 0.4027, 0], ["Ho", "4h", 0, 0.1021, 0.5], ["Ho", "4i", 0.2558, 0, 0.7496], ["Ho", "8j", 0.1293, 0.2019, 0.3782], ["Ho", "8j", 0.1311, 0.1016, 0.8891], ["Ho", "8j", 0.2484, 0.2056, 0.7498], ["Te", "4i", 0.066, 0, 0.6906], ["Te", "4i", 0.1918, 0, 0.0715], ["Te", "4i", 0.4411, 0, 0.8092], ["Te", "8j", 0.0609, 0.099, 0.1891], ["Te", "8j", 0.0613, 0.1991, 0.6893], ["Te", "8j", 0.0641, 0.3007, 0.1882], ["Te", "8j", 0.1836, 0.3038, 0.5578], ["Te", "8j", 0.1869, 0.101, 0.5618], ["Te", "8j", 0.1871, 0.2008, 0.0623], ["Te", "8j", 0.1872, 0.3997, 0.0652], ["Cl", "2d", 0, 0.5, 0.5]], "relaxed_in": "r²SCAN+rVV10", "starting_structure": "a measured one from the Crystallography Open Database"}, "ground_state": {"method": "r²SCAN+rVV10", "program": "our DFT code", "energy_above_hull_meV_per_atom": 0, "magnetic_order_without_4f_moments": "none"}, "notes_on_the_results": {"notes": ["In 10²¹ V/m², Vzz comes out as −6.16 (asymmetry 0.23) at Ho1, −4.13 (asymmetry 0.01) at Ho2, −2.49 (asymmetry 0.36) at Ho3, −4.88 (asymmetry 0.10) at Ho4, −2.5 (asymmetry 0.28) at Ho5, +3.15 (asymmetry 0.98) at Ho6, −3.93 (asymmetry 0.87) at Ho7 and +2.84 (asymmetry 0.18) at Ho8. That isn't given as a value, since the 4f electrons are frozen as a round shell, which leaves out their own gradient.", "By Löwdin's projections, Cl's p orbital along the axis of Vzz holds 1.84 electrons, and the two across it 1.84 each on average. These counts move charge from anions to cations, so they compare only between sites with like neighbours, and to about 0.03 electron. In our tests an imbalance of under 0.2 electron followed the gradient poorly.", "Where the asymmetry is near 1, Vzz's sign and axis say little."]}, "run_times": {"this_property": ["Our DFT code, r²SCAN+rVV10 single point with electric field gradients (62 atoms, 3×3×3 k-mesh): 2.0 min on 16 vCPUs (Intel Xeon).", "Our DFT code, r²SCAN+rVV10 single point (62 atoms, 3×3×3 k-mesh): 4.0 min on 16 vCPUs (Intel Xeon).", "Together these used 97 vCPU-minutes."]}}